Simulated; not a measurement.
{"material": "A free film of hexagonal (P-3m1) La2O3 with (01-11) faces, 6 layers of cations thick, in a 2×1 cell, at its crystal's own lattice, with 1 × (O replaced by 2 Cl) on each face of the cell", "series": ["A free film of hexagonal (P-3m1) La2O3 with (01-11) faces, 6 layers of cations thick, in a 2×1 cell, at its crystal's own lattice, with both faces ended alike. What changes is the ending."], "method": "Plane-wave PAW DFT in VASP 6.6.1, with static nuclei and a 600 eV cutoff, on a neutral periodic film of La24O34Cl4 with 14 Å of vacuum and a dipole correction. It was cut from the crystal's r²SCAN+rVV10 structure (indexed on a cell of 3.927, 3.927 and 6.079 Å at 90.0°, 90.0° and 120.0°), with a face of 7.855 × 7.237 Å at 74.3°. Energies are on a 1×2 k-mesh that is shifted off Γ. Levels are on a 2×2 one with Γ, which can miss a band's edge, and so are HSE06's energies, as differences from r²SCAN+rVV10's. One-shot HSE06 is HSE06's energy and levels on r²SCAN+rVV10's orbitals, without self-consistency. There is no vibrational energy, substrate or electrode. The learned potential PET-MAD, with an electrostatic term of ours, relaxed 429 arrangements of a face on 1 cut of the crystal, with the inside held, and then 35 whole films. With its steps, r²SCAN+rVV10 relaxed 3 structures, and this is the lowest that keeps the phase. The others ended +0.11 and +0.23 eV from it. No larger cell was searched, and no other phase unless the film fell into it. Its cations were cut only as they can be in the face's smallest cell. Every atom was free, with no symmetry. The other functionals' values are single points on that structure and on its crystal's. By our own marks, a film keeps its phase if at most a twentieth of its middle layers' bonds break, as few are new, and as vectors they lie within 0.35 Å of the crystal's on average. A bond that moves by over 1.2 Å counts as broken.", "known_errors": ["We have no measured energy for this sort of ending.", "The crystals' ionisation energies in HSE06, one-shot or self-consistent, against 9 from photoemission on oxides and GaN: 7% off on average (our mark is 10%), and 3 are too large in size; the changes between them are 71% off (mark 50%), and 24 of 27 go the right way. This missed our marks.", "A search with twice the effort, from another seed, found a lower form, by over 0.02 J/m², in 3 of 34 films with an ending or moved ions that keep their phase. The largest gain was 0.09 J/m², or 8% of their mean surface energy.", "The records give the forms so found, but a film with no such start may have missed as much.", "In PBEsol, Quantum ESPRESSO's energies for each area differ from VASP's by 1.1% on average, in 82 of our bare films.", "On average over the 28 of our bare La2O3 films that had both, one-shot HSE06 differs from self-consistent HSE06 by 0.1% in the energy for each area, +0.13 eV (+2.4%) in the ionisation energy and +0.15 eV (+3.5%) in the gap."], "thickness_at_the_crystal's_density_nm": 1.78, "r²SCAN+rVV10_phase": "Of the 96 bonds that its middle has as cut, it has broken 0, and it has made 0 new. As vectors they lie 0.12 Å from the crystal's. The coordination there is 5.9. So it keeps its phase.", "energies": {"about": "The film's energy over that of its crystal and the gases, for the area of its two faces, so it's their mean. The cell takes up 4 HCl and gives off 2 H2O, as free molecules at 0 K.", "surface_energy_J_per_m2": {"r²SCAN+rVV10": -0.04, "r²SCAN": -0.176, "PBEsol": -0.135, "LDA": -0.047, "one-shot HSE06": -0.26}, "the_compound's_usual_phase": "hexagonal (P-3m1)", "the_film's_energy_over_that_phase's_crystal_and_the_gases_meV_per_cation": {"r²SCAN+rVV10": -11.5, "r²SCAN": -50.2, "PBEsol": -38.3, "LDA": -13.3, "one-shot HSE06": -73.9}, "coverage": "1.83 × (O replaced by 2 Cl) per nm²", "energy_of_the_change_from_the_bare_film_eV": {"for": "each (O replaced by 2 Cl)", "r²SCAN+rVV10": -3.322, "r²SCAN": -3.169, "PBEsol": -2.92, "LDA": -3.081, "one-shot HSE06": -3.188, "methods_agree_on_the_sign": "yes"}}, "r²SCAN+rVV10_stress": {"about": "The film's stress beyond its crystal's, as the mean of its two faces. It's positive where a face would shrink, and x is along the cell's first axis.", "surface_stress_N_per_m": {"xx": 1.25, "yy": 0.07, "xy": -0.2}}, "levels_eV": {"the_top's_vacuum_over_the_bottom's": {"r²SCAN+rVV10": 0.0, "r²SCAN": 0.0, "PBEsol": 0.0, "LDA": 0.0}, "about_the_edges": "Against the vacuum beside each face. The film's own edges are its last filled and first empty levels, wherever in the film they lie. The crystal's edges are those of the bulk, placed by the mean potential at the middle layers' cations, so they leave out surface states and confinement.", "the_film's_own_edges": {"r²SCAN+rVV10": {"top": {"ionisation_energy": 7.33, "electron_affinity": 3.12}, "bottom": {"ionisation_energy": 7.33, "electron_affinity": 3.12}, "gap": 4.22}, "one-shot HSE06": {"top": {"ionisation_energy": 8.04, "electron_affinity": 2.61}, "bottom": {"ionisation_energy": 8.04, "electron_affinity": 2.61}, "gap": 5.43}}, "the_crystal's_edges": {"r²SCAN+rVV10": {"top": {"ionisation_energy": 7.4, "electron_affinity": 3.15}, "bottom": {"ionisation_energy": 7.4, "electron_affinity": 3.15}, "gap": 4.25}, "one-shot HSE06": {"top": {"ionisation_energy": 8.12, "electron_affinity": 2.62}, "bottom": {"ionisation_energy": 8.12, "electron_affinity": 2.62}, "gap": 5.5}}, "change_in_the_crystal's_ionisation_energy_from_the_bare_film_as_the_faces'_mean": {"r²SCAN+rVV10": 2.14, "one-shot HSE06": 2.15, "methods_agree_on_the_sign": "yes"}}, "r²SCAN+rVV10_structure": {"about": "Coordinations are Hoppe's effective ones, with their weighted bond lengths. An anion's charge is Bader's, with its hydrogens'. A face's anions are those down to 1.2 Å under its outer layer of cations.", "space_group_within_0.05_A": "P-1", "its_cut_leaves_two_like_faces": true, "the_crystal": {"coordination": 6.0, "bond_A": 2.45, "bader_charge_e": 2.08, "anions": ["4 O on 4 cations at 2.38 Å, -1.36 e", "2 O on 6 cations at 2.71 Å, -1.43 e"]}, "layers_of_cations_from_the_top": {"coordination": [5.5, 5.9, 5.9, 5.9, 5.9, 5.5], "bond_A": [2.489, 2.443, 2.448, 2.448, 2.443, 2.489], "bader_charge_e": [2.08, 2.08, 2.08, 2.08, 2.08, 2.08]}, "spacings_between_them_A": [2.949, 3.032, 2.951, 3.032, 2.949], "their_changes_from_the_crystal's_percent": [-0.6, 2.1, -0.6, 2.1, -0.6], "each_face's_anions_and_any_foreign_ones_inside": {"top": ["1 Cl on 2 cations at 2.87 Å, -0.76 e", "1 Cl on 3 cations at 2.97 Å, -0.77 e", "2 O on 3 cations at 2.36 Å, -1.35 e", "3 O on 4 cations at 2.44 Å, -1.37 e"], "bottom": ["1 Cl on 2 cations at 2.87 Å, -0.76 e", "1 Cl on 3 cations at 2.97 Å, -0.77 e", "2 O on 3 cations at 2.36 Å, -1.35 e", "3 O on 4 cations at 2.44 Å, -1.37 e"]}, "cell_A": [[7.855, 0.0, 0.0], [1.964, 6.965, 0.0], [0.0, 0.0, 33.4]], "fractional_positions": {"Cl": "0.8646 0.5498 0.7902; 0.4843 0.0739 0.7782; 0.7523 0.9801 0.2218; 0.3724 0.5042 0.2098", "O": "0.9936 0.0363 0.7461; 0.1189 0.6310 0.7142; 0.5623 0.6210 0.7135; 0.6924 0.1820 0.6995; 0.2135 0.1892 0.6976; 0.7982 0.8188 0.6635; 0.2904 0.8336 0.6586; 0.9018 0.3776 0.6408; 0.4060 0.3897 0.6398; 0.5106 0.9728 0.6052; 0.0040 0.9689 0.6049; 0.1087 0.5625 0.5732; 0.6090 0.5673 0.5732; 0.2131 0.1441 0.5422; 0.7135 0.1485 0.5409; 0.3217 0.7121 0.5178; 0.8222 0.7121 0.5172; 0.4142 0.3418 0.4827; 0.9148 0.3417 0.4823; 0.5228 0.9054 0.4591; 0.0235 0.9097 0.4578; 0.6275 0.4866 0.4269; 0.1277 0.4914 0.4268; 0.2325 0.0852 0.3951; 0.7259 0.0812 0.3949; 0.8304 0.6642 0.3602; 0.3348 0.6763 0.3592; 0.9460 0.2203 0.3414; 0.4382 0.2353 0.3365; 0.0231 0.8646 0.3025; 0.5442 0.8721 0.3005; 0.6742 0.4330 0.2865; 0.1176 0.4229 0.2858; 0.2429 0.0176 0.2539", "La": "0.8058 0.8630 0.7331; 0.2757 0.8786 0.7281; 0.9134 0.3356 0.7176; 0.4094 0.3715 0.7142; 0.5857 0.6607 0.6421; 0.0860 0.6591 0.6415; 0.7190 0.1256 0.6295; 0.2168 0.1298 0.6266; 0.4001 0.4069 0.5516; 0.8968 0.4058 0.5511; 0.5308 0.8785 0.5370; 0.0301 0.8772 0.5370; 0.2063 0.1768 0.4630; 0.7055 0.1754 0.4630; 0.3396 0.6481 0.4489; 0.8363 0.6471 0.4484; 0.0197 0.9241 0.3734; 0.5175 0.9284 0.3705; 0.1504 0.3949 0.3585; 0.6507 0.3933 0.3579; 0.8271 0.6825 0.2858; 0.3233 0.7184 0.2825; 0.9608 0.1753 0.2719; 0.4306 0.1910 0.2669"}}, "run_times": ["a crystal's r²SCAN+rVV10 relaxation in VASP, with steps from PET-MAD (5 atoms): 461 s on 8 vCPUs (AMD EPYC).", "a search of the faces with the learned potential PET-MAD, 5 runs (30 to 62 atoms): 106 to 525 s each on 16 vCPUs (AMD EPYC, Intel Xeon).", "a film's r²SCAN+rVV10 relaxation in VASP, with steps from PET-MAD, 4 runs (30 to 62 atoms): 1,360 to 2,677 s each on 16 vCPUs (AMD EPYC, Intel Xeon).", "relaxations with the learned potential PET-MAD (62 atoms): 243 s on 8 vCPUs (Intel Xeon).", "a film's single points in VASP, in r²SCAN+rVV10, r²SCAN, PBEsol and the LDA, with Bader's charges by critic2, 2 runs (30 to 62 atoms): 619 to 2,799 s each on 16 vCPUs (AMD EPYC, Intel Xeon).", "a film's one-shot HSE06 single point in VASP, after one in r²SCAN+rVV10 (62 atoms): 1,717 s on 32 vCPUs (AMD EPYC).", "a crystal's single points in VASP, in r²SCAN+rVV10, r²SCAN, PBEsol and the LDA, with Bader's charges by critic2, 3 runs (5 to 10 atoms): 144 to 205 s each on 8 vCPUs (AMD EPYC, Intel Xeon).", "a crystal's one-shot HSE06 single point in VASP, after one in r²SCAN+rVV10, 3 runs (5 to 10 atoms): 117 to 277 s each on 8 vCPUs (AMD EPYC).", "a film's one-shot HSE06 single point in VASP, after one in r²SCAN+rVV10 (30 atoms): 943 s on 16 vCPUs (AMD EPYC).", "a film's HSE06 single point in VASP, after one in r²SCAN+rVV10 (30 atoms): 4,496 s on 32 vCPUs (AMD EPYC).", "a crystal's HSE06 single point in VASP, after one in r²SCAN+rVV10 (5 atoms): 1,237 s on 16 vCPUs (AMD EPYC).", "a molecule's r²SCAN+rVV10 relaxation in VASP, and its single points in the other functionals, 2 runs (2 to 3 atoms): 239 to 457 s each on 16 vCPUs (AMD EPYC)."]}